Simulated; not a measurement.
{"formula": "V5Mo4Pd", "space_group": "P4/mmm", "property": "magnetocrystalline anisotropy and orbital moments", "method": {"name": "r²SCAN with spin–orbit coupling, in the projected form, by second variation, summed by tetrahedra", "program": "dft", "known_error": "On 20 ferromagnetic metals in our tests, given their measured structures and orders, it had the measured easy direction for 16 and the anisotropy constant within a factor of two for 10, but another order can reverse its sign. r²SCAN has no unique form for spins that can tilt. On 60 random magnets with small cells, in the DFT code but with smearing, older PAW data and coarser k-meshes, the spin–orbit part in its multicollinear form, which we trust less, differed from the projected form's by a median of 21%, and had the other sign for 6. In the projected form, second variation came within 10% of self-consistent runs for 56 of the 58 of those that had both."}, "notes": ["The anisotropy is for 0 K, and includes the dipolar energy. We haven't tested the orbital moments against measurements.", "An element's sites are numbered as they come in the structure.", "The remaining notes are on the crystal's structure and ground state.", "r²SCAN can give a metal moments that are too large, or that the real one lacks, and can choose the wrong order."], "caution": "Some of these results are doubtful; see the notes after them.", "values": {"anisotropy_constant_MJ_per_m3": 0.078, "anisotropy_energy_meV_per_magnetic_atom": 0.035, "easy_axis": "c", "direction_is_clear_of_the_k_point_error": false, "spin_magnetisation_T": 0.13, "orbital_moments_μB": {"spins along c": {"V1": -0.005, "V3": -0.019, "Mo2": -0.003, "Pd": 0.007}, "spins along a": {"V1": -0.003, "V3": -0.016, "Mo2": -0.003, "Pd": 0.002}}}, "structure": {"cell": {"a": 3.07, "c": 15.246}, "sites": [["V", "1a", 0, 0, 0], ["V", "2g", 0, 0, 0.2002], ["V", "2g", 0, 0, 0.3941], ["Mo", "2h", 0.5, 0.5, 0.0998], ["Mo", "2h", 0.5, 0.5, 0.3007], ["Pd", "1d", 0.5, 0.5, 0.5]], "relaxed_in": "r²SCAN", "starting_structure": "a calculated one from the Alexandria database"}, "ground_state": {"method": "r²SCAN", "program": "dft", "energy_above_hull_meV_per_atom": 34, "magnetic_order": "ferromagnetic", "kind_of_order_is_decided_in_this_method": false}, "notes_on_the_results": {"notes": ["Spin–orbit coupling is added to the collinear state by second variation. In r²SCAN the spin moments within atomic spheres are V1 −0.12, V2 −0.05, V3 0.92, Mo1 0.08, Mo2 −0.19, Pd 0.12 μB.", "The easy axis comes out as c. Spins at right angles to it, along a, cost 0.0351 meV per magnetic atom more, so K = 0.078 MJ/m³, to within about 0.048 from the k-points and how they are summed. K is too near its error, so which direction is easier isn't settled.", "In meV per magnetic atom, the energy along a less that along c is made of +0.0011 from spin–orbit coupling in second variation with smearing, +0.0431 from removing the smearing and −0.0090 from the dipolar fields between the atoms (without a sample's shape). Half the change in each element's spin–orbit energy is V +0.0172, Mo −0.0016, Pd −0.0175. That splits what two elements cause together equally between them, and would add up to the first part if second order were exact. The shares leave out what removing the smearing adds, so they are at best a rough guide to which element causes the anisotropy.", "Orbital moments are means over a site's atoms, projected on orthogonalised (Löwdin) atomic orbitals, in second variation, and positive where parallel to the atom's spin.", "The anisotropy field 2|K|/M would be 1.49 T and the hardness 2.37, but no field, magnetic hardness or energy product is given as a value, since K's sign isn't settled.", "The elements' parts nearly cancel, so second variation may be far off a self-consistent result.", "The dipolar part is summed over the spin density of the run without spin–orbit coupling. It leaves out each atom's field on itself, taking an atom to be all the points that lie nearest to it.", "In its projected form, r²SCAN sees the spin density only along the direction that is being tested, so a tilt of the spins away from that direction has no exchange field.", "By the DFT code's own check, second variation's spin–orbit part may be off even in sign, through terms of higher order in the coupling or too coarse a k-mesh.", "The finest k-mesh has 7,776 points. The directions' energies are summed on it by tetrahedra, which have no smearing but converge more slowly with the k-mesh. The density, the spin and orbital moments and the elements' shares have a Gaussian smearing of 0.1 eV. The PAW data and the cutoff, of 495 eV, are the defaults of the DFT code.", "The remaining notes are on the crystal's structure and ground state.", "The magnetic order is undecided, since the lowest states are too close to rank with confidence."]}, "run_times": {"this_property": ["r²SCAN single point (10 atoms, 288 k-points, spin-polarised): 61 s on 4 vCPUs (Intel Xeon).", "NumPy and SciPy, dipolar sum over the spin density: 12 s on 4 vCPUs (Intel Xeon).", "r²SCAN single point with force-theorem magnetic anisotropy, continued from the converged state, 2 runs (10 atoms, 288 k-points, spin-polarised): 9.6 min (2,304-point k-mesh for the non-self-consistent bands) and 20 min (7,776-point k-mesh for the non-self-consistent bands) on 4 vCPUs (Intel Xeon).", "Together these used 2.0 vCPU-hours."]}}